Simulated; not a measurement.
{"formula": "Ac2TiVO6", "space_group": "P2_1/c", "property": "relaxed structure and formation energy", "method": {"name": "r²SCAN+U (U = 1.4 eV on Ti and 1 eV on V)", "program": "dft", "known_error": "On oxides and halides with a U in our tests, it missed measured formation enthalpies by 0.03 eV per atom and volumes by 1% on average."}, "notes": ["A learned potential took the relaxation's first steps, and DFT finished it. No distortion of lower symmetry was looked for, except any that an order of spins or orbitals brings, so the crystal may be unstable against one.", "The values with spin–orbit coupling rest on a further run, with no atom moved and the spins started along c. All the others leave it out.", "The hull is built from a list of measured and predicted phases of these elements, in the same method. Most of those were relaxed by a learned potential and then loosely by DFT, which in a few left the potential's cell as it was.", "The energies of the metals with a U, and of O₂, F₂ and Cl₂, each have a shift that is fitted to measured formation enthalpies.", "A label such as O1 counts that element's sites, in the structure's order.", "The formation energy is relative to fcc Ac, Ti's fitted energy, V's fitted energy and O₂'s fitted energy.", "Our list of phases has no other structure of this formula, so none was compared.", "Actinium has no stable isotope, so this crystal is radioactive.", "Its gap is called direct or indirect in the zone of the magnetic cell, which is twice as large as the crystal's primitive cell and folds its bands.", "In our tests on oxides, the gap in r²SCAN with a U missed measured ones by 0.5 eV on average, and was about as often too wide as too narrow.", "r²SCAN+U can choose the wrong magnetic order, or give one to a crystal that really has none."], "caution": "Some of these results are doubtful; see the notes after them.", "structure": {"cell": {"a": 5.702, "b": 5.652, "c": 9.817, "beta": 125.4}, "sites": [["Ac", "4e", 0.2472, 0.0123, 0.7502], ["Ti", "2a", 0, 0, 0], ["V", "2d", 0.5, 0, 0.5], ["O", "4e", 0.1954, 0.2402, 0.4692], ["O", "4e", 0.2273, 0.7278, 0.4696], ["O", "4e", 0.3003, 0.0051, 0.2424]], "relaxed_in": "r²SCAN+U (U = 1.4 eV on Ti and 1 eV on V)", "before_relaxation": {"source": "a calculated one from the Alexandria database", "space_group": "P2_1/c", "cell": {"a": 5.74, "b": 5.732, "c": 9.911, "beta": 125.22}, "sites": [["Ac", "4e", 0.2455, 0.027, 0.7503], ["Ti", "2a", 0, 0, 0], ["V", "2d", 0.5, 0, 0.5], ["O", "4e", 0.1741, 0.2286, 0.4634], ["O", "4e", 0.2346, 0.7122, 0.4652], ["O", "4e", 0.3074, 0.0133, 0.2404]]}}, "values": {"formation_energy_eV_per_atom": -3.451, "energy_above_hull_meV_per_atom": 0, "band_gap_eV": 0.95, "gap_is_direct": true, "least_direct_gap_eV": 0.95, "density_g_per_cm3": 8.36, "volume_Å3_per_atom": 12.89, "magnetic_order": "antiferromagnetic", "kind_of_order_is_decided_in_this_method": true, "net_moment_μB_per_formula_unit": 0.0, "formation_energy_with_spin_orbit_eV_per_atom": -3.446, "band_gap_with_spin_orbit_eV": 0.95, "dimensions_of_bonding": 3, "is_polar": false, "nearest_neighbours_Å": {"Ti–O": 1.97, "V–O": 2.08, "Ac–O": 2.54}, "neighbours": {"Ac": "12 O at 2.54 to 3.17 Å [distorted AcO₁₂ cuboctahedron]", "Ti": "6 O at 1.97 Å [TiO₆ octahedron]", "V": "6 O (4 at 2.08 and 2 at 2.09 Å) [VO₆ octahedron]", "O1": "1 Ti at 1.97 Å, 1 V at 2.08 Å (Ti–O–V 164°) and 4 Ac at 2.60 to 3.15 Å", "O2": "1 Ti at 1.97 Å, 1 V at 2.08 Å (Ti–O–V 165°) and 4 Ac at 2.60 to 3.13 Å", "O3": "1 Ti at 1.97 Å, 1 V at 2.09 Å (Ti–O–V 161°) and 4 Ac at 2.54 to 3.17 Å"}, "shortest_distances_of_other_pairs_Å": {"Ac–V": 3.4, "Ac–Ti": 3.41, "Ac–Ac": 3.99}, "lowest_mixture_of_other_formulas": [{"formula": "Ac4Ti3O12", "space_group": "R-3", "share_of_atoms": 0.633, "formation_energy_eV_per_atom": -3.682, "structure_is_by_analogy": true}, {"formula": "AcVO3", "space_group": "Pnma", "share_of_atoms": 0.333, "formation_energy_eV_per_atom": -3.262, "structure_is_by_analogy": true}, {"formula": "V", "share_of_atoms": 0.033}], "energy_above_that_mixture_meV_per_atom": -32}, "notes_on_the_results": {"notes": ["Through its 12 O, Ac shares faces with 6 Ac, 4 Ti and 4 V, and corners with 12 Ac. Through its 6 O, Ti shares faces with 8 Ac, and corners with 6 V. Through its 6 O, V shares faces with 8 Ac, and corners with 6 Ti.", "The relaxed crystal is itself among the listed phases, one from Alexandria.", "The lowest calculated mixture of competing phases rests on the fitted energy of V, with which that metal's compounds are usually off by 0.1 eV for each of its atoms, and seldom by over 0.3. Alloys and other metal-rich compounds of V are left out in r²SCAN+U, and one of them might lower the mixture.", "In its magnetic order, a distortion shifts atoms by up to 0.02 Å, which is averaged out in the structure that is given.", "Occupations of the d shells' natural orbitals, out of 1 for each spin, with U = 1.4 eV on Ti and 1 eV on V: Ti, majority 0.28 × 2, 0.21, 0.19 × 2 and minority 0.28 × 2, 0.19, 0.18, 0.15; V, majority 0.92, 0.91, 0.90, 0.17 × 2 and minority 0.15 × 2, 0.06, 0.05 × 2."]}, "run_times": {"relaxation_and_ground_state": ["The learned potential PET-OMat, first guess at the structure, which DFT may not use (20 atoms): 9 s on 4 vCPUs (Intel Xeon).", "r²SCAN+U single point, 3 runs (20 atoms): from 34 s (48 k-points, light settings) to 64 s (48 k-points, spin-polarised, light settings) on 4 vCPUs (Intel Xeon), summing to 2.5 min.", "r²SCAN+U single point, 10 runs (spin-polarised): from 16 s (20 atoms, 48 k-points, light settings) to 57 s (20 atoms, 192 k-points) on 16 vCPUs, summing to 5.2 min.", "r²SCAN+U relaxation, 4 runs (spin-polarised): from 71 s (20 atoms, 150 k-points, 2 steps) to 17 min (40 atoms, 96 k-points, 8 steps) on 16 vCPUs (Intel Xeon), summing to 23 min.", "r²SCAN+U single point with band energies, 3 runs (40 atoms, spin-polarised): from 72 s (3×3×3 k-mesh, bands at 13 k-points) to 8.7 min (96 k-points, bands at 174 k-points) on 16 vCPUs (Intel Xeon), summing to 13 min.", "r²SCAN+U+SOC single point with band energies (40 atoms, 3×3×3 k-mesh, bands at 13 k-points): 6.7 min on 32 vCPUs (Intel Xeon).", "Together these used 15 vCPU-hours."]}}